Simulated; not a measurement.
{"formula": "Ce3Pm4YN8", "space_group": "R-3m", "property": "plasma frequency and Fermi velocity", "method": {"name": "r²SCAN", "program": "Our DFT code and BoltzTraP2 26.3.1", "known_error": "In our tests on 28 metals, its plasma frequencies missed the measured ones by 13% in the median and were mostly too high, most of all in the magnets Fe and FeSn, at 1.7 and 2.6 times the measured."}, "notes": ["BoltzTraP2 interpolated the bands from 826 irreducible k-points. The sums over the Fermi surface are at 300 K, without spin–orbit coupling. The plasma frequency is Drude's, unscreened. All electrons are taken to have one mean free path λ, which isn't calculated. Correlations that make electrons heavier are left out.", "These are the figures of the magnetic order that is given, and can change much with that order.", "Where Ce's 4f states lie at the Fermi level, their correlation can make the real velocity and plasma frequency far lower.", "The remaining notes are on the crystal's structure and ground state.", "Pm is calculated as trivalent, with its 4f electrons held in the core, so their moment and levels are left out. Its PAW file is pslibrary's, regenerated with an added f projector that was set by agreement with VASP.", "r²SCAN leaves the 4f electron of trivalent Ce at the Fermi level, which can make an insulator a metal. A partly filled 4f shell has several states in r²SCAN, and a calculation can end in one that is up to 0.1 eV per atom above the lowest.", "r²SCAN can give a metal moments that are too large, or that the real one lacks, and can choose the wrong order."], "caution": "The crystal's structure or ground state is in some doubt; see the notes after the results.", "structure": {"cell": {"a": 7.154, "c": 17.543}, "sites": [["Ce", "9d", 0.5, 0, 0.5], ["Pm", "3a", 0, 0, 0], ["Pm", "9e", 0.5, 0, 0], ["Y", "3b", 0, 0, 0.5], ["N", "6c", 0, 0, 0.2477], ["N", "18h", 0.167, 0.833, 0.0865]], "relaxed_in": "r²SCAN", "starting_structure": "a calculated one from the Alexandria database"}, "values": {"plasma_frequency_eV": 2.31, "rms_fermi_velocity_1e5_m_per_s": 3.12, "resistivity_times_mean_free_path_1e-16_ohm_m2": 34.2, "lowest_plasma_frequency_eV": 2.08, "highest_plasma_frequency_eV": 2.42, "resistivity_times_mean_free_path_along_best_axis_1e-16_ohm_m2": 31.7, "resistivity_times_mean_free_path_along_worst_axis_1e-16_ohm_m2": 40.7}, "ground_state": {"method": "r²SCAN", "program": "our DFT code", "energy_above_hull_meV_per_atom": 6, "magnetic_order_without_the_4f_moments_of_Pm": "antiferromagnetic", "kind_of_order_is_decided_in_this_method": false}, "notes_on_the_results": {"notes": ["The plasma frequency is 2.42 eV in the ab plane and 2.08 along c, with a root mean square of 2.31. On their own k-mesh, these sums have 0.34 states per eV and atom at the Fermi level.", "The resistivity times λ is 31.7 × 10⁻¹⁶ Ω m² in the ab plane and 40.7 along c, with a harmonic mean of 34.2.", "The remaining notes are on the crystal's structure and ground state.", "The magnetic order is undecided, since the lowest states are too close to rank with confidence."]}, "run_times": {"this_property": ["Our DFT code, r²SCAN single point with band energies, 11 runs (32 atoms, 512 k-points, spin-polarised): from 48 s (bands at 28 k-points) to 2.8 min (bands at 320 k-points) on 16 vCPUs (AMD EPYC), summing to 21 min.", "BoltzTraP2, band interpolation and Boltzmann transport, 5 runs (32 atoms, 18 bands): from 3 s (28 irreducible k-points) to 11 s (826 irreducible k-points) on 4 vCPUs (AMD EPYC), summing to 24 s.", "Together these used 5.6 vCPU-hours."]}}